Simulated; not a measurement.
{"formula": "TlHgScCl6", "space_group": "P-31c", "property": "Bader charges", "method": {"name": "r²SCAN+rVV10, with Bader's analysis of the density", "program": "our DFT code", "known_error": "In our tests on over 100 crystals, our DFT code's and VASP's mean charges of an element differed by 0.01 e in the median, and by about 0.3 e at most, in perchlorates, where our DFT code's match a calculation with all the electrons."}, "notes": ["A Bader charge is not an oxidation state: in a salt it's usually smaller, and in an alloy it also counts how the atoms share the space.", "Our own script averages the atoms' charges, and gives any maximum of the density on a bond between two like atoms of a non-metal or metalloid to those atoms.", "The values leave out spin–orbit coupling.", "The remaining notes are on the crystal's structure and ground state.", "The gap of a halide in r²SCAN+rVV10 is typically 25 to 35% too narrow, by our tests."], "structure": {"cell": {"a": 6.762, "c": 13.251}, "sites": [["Tl", "2b", 0, 0, 0], ["Hg", "2c", "1/3", "2/3", 0.25], ["Sc", "2d", "2/3", "1/3", 0.25], ["Cl", "12i", 0.0197, 0.3868, 0.6386]], "relaxed_in": "r²SCAN+rVV10", "starting_structure": "a calculated one from the Alexandria database"}, "values": {"mean_charges_e": {"Tl": 0.8, "Hg": 0.98, "Sc": 2.03, "Cl": -0.63}, "mean_basin_volumes_Å3": {"Tl": 32.4, "Hg": 19.9, "Sc": 9.7, "Cl": 32.3}}, "ground_state": {"method": "r²SCAN+rVV10", "program": "our DFT code", "energy_above_hull_meV_per_atom": 42, "magnetic_order": "none"}, "notes_on_the_results": {"notes": ["The basins leave out 3% of the cell, where the density is under 0.001 electrons per bohr³."]}, "run_times": {"this_property": ["Our DFT code, r²SCAN+rVV10 single point with Bader charges (18 atoms, 75 k-points): 67 s on 4 vCPUs (Intel Xeon)."]}}